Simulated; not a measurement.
{"formula": "BaSr2CuF8", "space_group": "P-1", "property": "relaxed structure and formation energy", "method": {"name": "r²SCAN", "program": "dft", "known_error": "On oxides and halides in our tests, it missed measured formation enthalpies by 0.07 eV per atom and volumes by 1% on average. Its competing phases and elements may have used any of our builds. Put on one zero, their energies agreed within 0.13 meV per atom in nine of ten, but about one magnetic run in fifty ended in another state."}, "notes": ["A learned potential took the relaxation's first steps, and DFT finished it. No distortion of lower symmetry was looked for, except any that an order of spins or orbitals brings, so the crystal may be unstable against one.", "The hull is built from a list of measured and predicted phases of these elements, in the same method. Most of those were relaxed by a learned potential and then loosely by DFT, which in a few left the potential's cell as it was.", "In our tests the cohesive energies of 22 transition metals missed by 0.4 eV per atom on average, and a compound carries its elements' errors in proportion.", "A label such as F1 counts that element's sites, in the structure's order.", "The formation energy is relative to bcc Ba, fcc Sr (ferromagnetic in r²SCAN, unlike the real metal; the moments lower that metal by about 8 meV per Sr atom), fcc Cu and F₂ molecules.", "Our list of phases has no other structure of this formula, so none was compared.", "r²SCAN can choose the wrong magnetic order, or give one to a crystal that really has none."], "caution": "Some of these results are doubtful; see the notes after them.", "values": {"formation_energy_eV_per_atom": -3.566, "energy_above_hull_meV_per_atom": 76, "cohesive_energy_eV_per_atom": 4.95, "band_gap_eV": 2.42, "gap_is_direct": true, "least_direct_gap_eV": 2.42, "density_g_per_cm3": 4.48, "volume_Å3_per_atom": 16.33, "magnetic_order": "ferromagnetic", "kind_of_order_is_decided_in_this_method": false, "net_moment_μB_per_formula_unit": 1.0, "dimensions_of_bonding": 3, "is_polar": false, "nearest_neighbours_Å": {"Cu–F": 1.89, "Sr–F": 2.39, "Ba–F": 2.55}, "neighbours": {"Ba": "8 F at 2.55 to 2.72 Å [BaF₈ cube]", "Sr": "8 F at 2.39 to 2.80 Å [distorted SrF₈ cube]", "Cu": "4 F (2 at 1.89 and 2 at 1.94 Å) [CuF₄ square, angles 85 to 95°]", "F1": "2 Sr at 2.39 Å and 1 Ba at 2.60 Å", "F2": "1 Cu at 1.89 Å, 2 Sr at 2.62 and 2.80 Å and 1 Ba at 2.72 Å", "F3": "1 Cu at 1.94 Å and 2 Sr at 2.51 and 2.60 Å", "F4": "2 Sr at 2.46 and 2.58 Å and 2 Ba at 2.55 and 2.69 Å"}, "shortest_distances_of_other_pairs_Å": {"Sr–Cu": 3.71, "Sr–Sr": 3.91, "Ba–Sr": 3.96}, "lowest_mixture_of_other_formulas": [{"formula": "SrF2", "space_group": "Fm-3m", "share_of_atoms": 0.375, "formation_energy_eV_per_atom": -4.24, "structure_is_from": "the Materials Project"}, {"formula": "Ba2CuF6", "space_group": "Cmce", "share_of_atoms": 0.375, "formation_energy_eV_per_atom": -3.434, "structure_is_from": "the Materials Project"}, {"formula": "SrCuF4", "space_group": "I4/mcm", "share_of_atoms": 0.25, "formation_energy_eV_per_atom": -3.055, "structure_is_from": "the Materials Project"}], "energy_above_that_mixture_meV_per_atom": 76}, "structure": {"cell": {"a": 4.219, "b": 5.779, "c": 8.136, "alpha": 83.44, "beta": 87.73, "gamma": 84.07}, "sites": [["Ba", "1a", 0, 0, 0], ["Sr", "2i", 0.4874, 0.4723, 0.2633], ["Cu", "1b", 0, 0, 0.5], ["F", "2i", 0.0391, 0.3299, 0.7565], ["F", "2i", 0.054, 0.1757, 0.2927], ["F", "2i", 0.3709, 0.7796, 0.473], ["F", "2i", 0.4818, 0.2669, 0.0145]], "relaxed_in": "r²SCAN", "before_relaxation": {"source": "a calculated one from the Alexandria database", "space_group": "P-1", "cell": {"a": 4.291, "b": 5.885, "c": 8.269, "alpha": 83.27, "beta": 87.77, "gamma": 84.54}, "sites": [["Ba", "1a", 0, 0, 0], ["Sr", "2i", 0.4826, 0.4725, 0.2611], ["Cu", "1b", 0, 0, 0.5], ["F", "2i", 0.0395, 0.3403, 0.7648], ["F", "2i", 0.0619, 0.1674, 0.2919], ["F", "2i", 0.3604, 0.7718, 0.4758], ["F", "2i", 0.4881, 0.2644, 0.0173]]}}, "notes_on_the_results": {"notes": ["The lowest orders that were compared lie within 1 meV per magnetic atom of each other, so in this method the crystal would order only below about 10 K, if at all, unless other pairs of spins couple more strongly.", "Through its 8 F, Ba shares edges with 2 Ba and 8 Sr, and corners with 2 Cu. Through its 8 F, Sr shares edges with 4 Ba, 4 Sr and 1 Cu, and corners with 2 Cu. Through its 4 F, Cu shares edges with 2 Sr, and corners with 2 Ba and 4 Sr.", "The magnetic order is undecided, since the lowest states are too close to rank with confidence.", "The band gap is direct, at Γ. Both edges of the gap belong to the minority spin. The valence bands are as high at the zone-boundary point k = (0, 0, 0.5), to within 0.01 eV. The conduction bands are as low at a point near k = (0.2, 0.29, 0), to within 0.01 eV. Here k is in the reciprocal axes of the conventional cell.", "Without a U, the gap in r²SCAN of a compound with moments on an open d shell can be several times too narrow."]}, "run_times": {"relaxation_and_ground_state": ["r²SCAN single point, 6 runs (12 atoms): from 11 s (48 k-points, light settings) to 21 s (48 k-points, spin-polarised) on 4 vCPUs (AMD EPYC), summing to 99 s.", "r²SCAN single point, 10 runs (spin-polarised): from 9 s (24 atoms, 24 k-points, light settings) to 31 s (24 atoms, 108 k-points) on 16 vCPUs, summing to 2.7 min.", "r²SCAN relaxation (12 atoms, 48 k-points, spin-polarised, 6 steps): 12 s on 16 vCPUs (AMD EPYC).", "r²SCAN single point with band energies, 2 runs (12 atoms, 216 k-points, spin-polarised): 23 s (bands at 37 k-points) and 37 s (bands at 174 k-points) on 16 vCPUs (AMD EPYC).", "Together these used 69 vCPU-minutes."]}}